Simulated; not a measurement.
{"material": "ZrSSe on Mo₀.₅W₀.₅Se₂", "family": "stacked monolayers of transition-metal dichalcogenides", "design": {"first": "Mo0.5W0.5Se2", "second": "ZrSSe"}, "what": "The band offsets of one monolayer on another. The barrier for an electron is the second sheet's conduction edge less the first's, and for a hole the first's valence edge less the second's. Where a sheet's two faces are of different elements, the one named last faces the other sheet. A polar sheet's free structure may be given either way up. No sheet's stability was tested. Structures are Cartesian, in Å.", "method": "Each free sheet is relaxed in r²SCAN+rVV10 within its structure type, after a rough relaxation in PBEsol. Its band edges against the vacuum are HSE06's, with r²SCAN's shift by spin–orbit coupling. A slightly strained common cell, relaxed in r²SCAN+rVV10, adds the dipole that joining makes. It stands for a twisted or incommensurate stack, on which the spacing and binding depend. The sheets' mixing of states and screening of each other are left out, as are excitons, and an alloy is one ordered cell. All is in VASP, without spin polarisation.", "check_against_measurements": {"summary": "Five measured barriers for electrons, all between dichalcogenides of Mo, W or Pt, were missed by 0.07 eV on average, and the difference between two that share a sheet by 0.13 eV, against 0.29 for predicting no change. Three are differences of excitons' energies that neglect their binding, so are probably too small (Baranowski 2017, Catanzaro 2023, Zhao 2024), one is converted from a valence offset (Li 2021, with Goryca 2019's gaps), and the only one from tunnelling spectra was missed by 0.26 eV (Zhang 2025). No polar sheet, no sheet of Zr, Hf or Pd, and no gap or binding energy was checked.", "properties": {"barrier for electrons": {"bar": "missed, with only five measured junctions and four independent changes, where it asks for six of each (their error in a change was 0.13 eV, against 0.29 for predicting none)", "least_change_taken_as_resolved": "0.3 eV"}}, "failed": {"barrier for holes": "an error in a change of 1.12 eV, against a bar of 0.35 and 1.07 for predicting no change, mostly through three doubtful measurements among nine"}}, "first": {"name": "Mo0.5W0.5Se2", "formula": "MoWSe4", "structure_type": "trigonal prisms, with the metals ordered in a 2×2 cell", "edges_against_the_facing_vacuum_eV": {"r2SCAN": {"valence": -5.431, "conduction": -3.841}, "HSE06": {"valence": -5.625, "conduction": -3.689}, "HSE06_with_spin_orbit_shift": {"valence": -5.459, "conduction": -3.7}}, "edges_in_this_cell's_zone": ["K", "K"], "gap_eV": 1.759, "least_direct_gap_eV": 1.759, "vacuum_rise_from_far_to_facing_side_eV": -0.0, "before_relaxing": {"symbols": ["Se", "Mo", "Se", "Se", "Mo", "Se", "Se", "W", "Se", "Se", "W", "Se"], "cell": [[6.7072, 0.0, 0.0], [-3.3536, 5.808606, 0.0], [0.0, 0.0, 17.349461]], "positions": [[-0.0, 1.936202, 7.0], [0.0, 0.0, 8.674731], [-0.0, 1.936202, 10.349461], [-1.6768, 4.840505, 7.0], [-1.6768, 2.904303, 8.674731], [-1.6768, 4.840505, 10.349461], [3.3536, 1.936202, 7.0], [3.3536, 0.0, 8.674731], [3.3536, 1.936202, 10.349461], [1.6768, 4.840505, 7.0], [1.6768, 2.904303, 8.674731], [1.6768, 4.840505, 10.349461]]}, "relaxed": {"symbols": ["Se", "Mo", "Se", "Se", "Mo", "Se", "Se", "W", "Se", "Se", "W", "Se"], "cell": [[6.614551, 0.000337, 0.0], [-3.306984, 5.727864, 0.0], [0.0, 0.0, 17.327171]], "positions": [[0.001063, 1.909902, 7.0], [0.004813, 0.002779, 8.663585], [0.001063, 1.909902, 10.327171], [-1.652429, 4.773834, 7.0], [-1.648679, 2.866711, 8.663585], [-1.652429, 4.773834, 10.327171], [3.306635, 1.909087, 7.002465], [-0.004978, 5.72499, 8.663585], [3.306635, 1.909087, 10.324706], [1.653143, 4.773019, 7.002465], [1.648514, 2.861058, 8.663585], [1.653143, 4.773019, 10.324706]]}}, "second": {"name": "ZrSSe", "formula": "ZrSeS", "structure_type": "octahedra, like CdI₂", "edges_against_the_facing_vacuum_eV": {"r2SCAN": {"valence": -6.253, "conduction": -5.174}, "HSE06": {"valence": -6.505, "conduction": -5.016}, "HSE06_with_spin_orbit_shift": {"valence": -6.389, "conduction": -5.012}}, "edges_in_this_cell's_zone": ["Γ", "M"], "gap_eV": 1.376, "least_direct_gap_eV": 1.981, "vacuum_rise_from_far_to_facing_side_eV": 0.084, "before_relaxing": {"symbols": ["S", "Zr", "Se"], "cell": [[3.6751, 0.0, 0.0], [-1.83755, 3.18273, 0.0], [0.0, 0.0, 17.151943]], "positions": [[-0.0, 2.12182, 7.0], [0.0, 0.0, 8.450097], [1.83755, 1.06091, 10.151943]]}, "relaxed": {"symbols": ["S", "Zr", "Se"], "cell": [[3.73564, 0.0, 0.0], [-1.86782, 3.235159, 0.0], [0.0, 0.0, 17.006284]], "positions": [[-0.0, 2.156773, 7.0], [-0.0, 0.0, 8.38677], [1.86782, 1.078386, 10.006284]]}}, "alignment": "type II, with electrons in ZrSSe and holes in Mo₀.₅W₀.₅Se₂, 0.55 eV apart", "barriers_from_first_into_second_eV": {"electron": -1.213, "hole": 0.831}, "stack": {"principal_strains": [[0.0092, 0.0091], [-0.0089, -0.0089]], "spacing_A": 3.492, "rigid_binding_meV_per_A2": 15.71, "rise_of_second_sheet_by_the_dipole_eV": 0.099, "before_relaxing": {"symbols": ["Se", "Mo", "Se", "Se", "Mo", "Se", "Se", "W", "Se", "Se", "W", "Se", "Se", "Mo", "Se", "Se", "Mo", "Se", "Se", "W", "Se", "Se", "W", "Se", "Se", "Mo", "Se", "Se", "Mo", "Se", "Se", "W", "Se", "Se", "W", "Se", "Se", "Mo", "Se", "Se", "Mo", "Se", "Se", "W", "Se", "Se", "W", "Se", "S", "Zr", "Se", "S", "Zr", "Se", "S", "Zr", "Se", "S", "Zr", "Se", "S", "Zr", "Se", "S", "Zr", "Se", "S", "Zr", "Se", "S", "Zr", "Se", "S", "Zr", "Se", "S", "Zr", "Se", "S", "Zr", "Se", "S", "Zr", "Se", "S", "Zr", "Se"], "cell": [[13.349033, 0.0, 0.0], [6.674516, 11.561269, 0.0], [0.0, 0.0, 23.609455]], "positions": [[5.005887, 4.81607, 7.0], [3.337258, 5.775026, 8.663585], [5.005887, 4.81607, 10.327171], [8.343145, 4.81607, 7.0], [6.674516, 5.775026, 8.663585], [8.343145, 4.81607, 10.327171], [3.337258, 1.927738, 7.002465], [8.343145, 2.896457, 8.663585], [3.337258, 1.927738, 10.324706], [6.674517, 1.927738, 7.002465], [5.005887, 2.896457, 8.663585], [6.674517, 1.927738, 10.324706], [11.680404, 4.81607, 7.0], [10.011775, 5.775026, 8.663585], [11.680404, 4.81607, 10.327171], [15.017662, 4.81607, 7.0], [13.349033, 5.775026, 8.663585], [15.017662, 4.81607, 10.327171], [10.011775, 1.927738, 7.002465], [15.017662, 2.896457, 8.663585], [10.011775, 1.927738, 10.324706], [13.349033, 1.927738, 7.002465], [11.680403, 2.896457, 8.663585], [13.349033, 1.927738, 10.324706], [8.343145, 10.596704, 7.0], [6.674516, 11.555661, 8.663585], [8.343145, 10.596704, 10.327171], [11.680404, 10.596704, 7.0], [10.011774, 11.555661, 8.663585], [11.680404, 10.596704, 10.327171], [6.674516, 7.708372, 7.002465], [11.680403, 8.677092, 8.663585], [6.674516, 7.708372, 10.324706], [10.011775, 7.708372, 7.002465], [8.343145, 8.677092, 8.663585], [10.011775, 7.708372, 10.324706], [15.017662, 10.596704, 7.0], [13.349033, 11.555661, 8.663585], [15.017662, 10.596704, 10.327171], [18.35492, 10.596704, 7.0], [16.686291, 11.555661, 8.663585], [18.35492, 10.596704, 10.327171], [13.349033, 7.708372, 7.002465], [18.35492, 8.677092, 8.663585], [13.349033, 7.708372, 10.324706], [16.686291, 7.708372, 7.002465], [15.017661, 8.677092, 8.663585], [16.686291, 7.708372, 10.324706], [15.199305, 9.359726, 16.609455], [16.739578, 10.841941, 15.222685], [14.685881, 11.434826, 13.603171], [14.172457, 5.802413, 16.609455], [15.71273, 7.284627, 15.222685], [13.659033, 7.877513, 13.603171], [13.145608, 2.245099, 16.609455], [14.685881, 3.727314, 15.222685], [12.632184, 4.320199, 13.603171], [11.605335, 8.470398, 16.609455], [13.145608, 9.952612, 15.222685], [11.091911, 10.545498, 13.603171], [10.578486, 4.913084, 16.609455], [12.11876, 6.395299, 15.222685], [10.065062, 6.988184, 13.603171], [9.551638, 1.355771, 16.609455], [11.091911, 2.837985, 15.222685], [9.038214, 3.430871, 13.603171], [8.011365, 7.58107, 16.609455], [9.551638, 9.063284, 15.222685], [7.497941, 9.65617, 13.603171], [6.984516, 4.023756, 16.609455], [8.524789, 5.50597, 15.222685], [6.471092, 6.098856, 13.603171], [5.957667, 0.466443, 16.609455], [7.497941, 1.948657, 15.222685], [5.444244, 2.541543, 13.603171], [4.417394, 6.691741, 16.609455], [5.957667, 8.173955, 15.222685], [17.253003, 8.766841, 13.603171], [3.390546, 3.134428, 16.609455], [4.930819, 4.616642, 15.222685], [16.226154, 5.209528, 13.603171], [9.038213, 11.138383, 16.609455], [3.90397, 1.059328, 15.222685], [1.850273, 1.652214, 13.603171], [18.793276, 10.249055, 16.609455], [0.31, 0.17, 15.222685], [11.605336, 0.762886, 13.603171]]}, "relaxed": {"symbols": ["Se", "Mo", "Se", "Se", "Mo", "Se", "Se", "W", "Se", "Se", "W", "Se", "Se", "Mo", "Se", "Se", "Mo", "Se", "Se", "W", "Se", "Se", "W", "Se", "Se", "Mo", "Se", "Se", "Mo", "Se", "Se", "W", "Se", "Se", "W", "Se", "Se", "Mo", "Se", "Se", "Mo", "Se", "Se", "W", "Se", "Se", "W", "Se", "S", "Zr", "Se", "S", "Zr", "Se", "S", "Zr", "Se", "S", "Zr", "Se", "S", "Zr", "Se", "S", "Zr", "Se", "S", "Zr", "Se", "S", "Zr", "Se", "S", "Zr", "Se", "S", "Zr", "Se", "S", "Zr", "Se", "S", "Zr", "Se", "S", "Zr", "Se"], "cell": [[13.349033, 0.0, 0.0], [6.674516, 11.561269, 0.0], [0.0, 0.0, 23.835728]], "positions": [[5.005934, 4.814978, 7.002644], [3.336816, 5.772281, 8.656101], [5.006471, 4.814216, 10.314052], [8.342776, 4.815114, 7.002334], [6.673788, 5.774727, 8.656669], [8.340804, 4.817675, 10.311891], [3.337498, 1.929239, 7.006331], [8.3442, 2.897689, 8.657738], [3.340522, 1.928869, 10.308802], [6.675046, 1.928999, 7.005682], [5.006817, 2.897293, 8.657444], [6.677741, 1.927883, 10.307341], [11.679755, 4.81449, 7.001529], [10.010006, 5.775149, 8.654355], [11.676151, 4.817567, 10.307316], [15.017784, 4.814349, 7.001875], [13.347649, 5.772729, 8.652833], [15.013334, 4.813977, 10.309611], [10.012019, 1.928737, 7.00678], [15.017896, 2.896338, 8.657906], [10.011177, 1.927338, 10.310366], [13.34892, 1.928455, 7.006768], [11.679499, 2.896787, 8.658042], [13.348368, 1.930215, 10.310847], [8.342777, 10.596401, 7.002049], [6.674582, 11.555289, 8.658173], [8.34724, 10.598612, 10.309705], [11.680667, 10.596437, 7.0], [10.012781, 11.556102, 8.654235], [11.6847, 10.596488, 10.301099], [6.674137, 7.709495, 7.006379], [11.680426, 8.678644, 8.651472], [6.674464, 7.710005, 10.309532], [10.011018, 7.709316, 7.003996], [8.341827, 8.679537, 8.655771], [10.011368, 7.714244, 10.299837], [15.018518, 10.595711, 7.000907], [13.351434, 11.555183, 8.653215], [15.020152, 10.590935, 10.305085], [18.355371, 10.595689, 7.002903], [16.687526, 11.554346, 8.656255], [18.354872, 10.593399, 10.313385], [13.34916, 7.70898, 7.003349], [18.354991, 8.67711, 8.657661], [13.346629, 7.707047, 10.29637], [16.686925, 7.708602, 7.005291], [15.017992, 8.675994, 8.653641], [16.684306, 7.705049, 10.305459], [15.200968, 9.360289, 16.835318], [16.74055, 10.842101, 15.431195], [14.683972, 11.438423, 13.80298], [14.171554, 5.803098, 16.835728], [15.712371, 7.284744, 15.432295], [13.662451, 7.879813, 13.808695], [13.146289, 2.243318, 16.83529], [14.685976, 3.727024, 15.432424], [12.636587, 4.318483, 13.800044], [11.605745, 8.470294, 16.835359], [13.146356, 9.952782, 15.433367], [11.087756, 10.544762, 13.806131], [10.578879, 4.911529, 16.835134], [12.118019, 6.395468, 15.433205], [10.06542, 6.982945, 13.804922], [9.551965, 1.357626, 16.835254], [11.092295, 2.838247, 15.43151], [9.038427, 3.429528, 13.796791], [8.010284, 7.581798, 16.834939], [9.551412, 9.063205, 15.432356], [7.495073, 9.653641, 13.798125], [6.984764, 4.024169, 16.835278], [8.523033, 5.505644, 15.432938], [6.471187, 6.097306, 13.795763], [5.956128, 0.466455, 16.835336], [7.498456, 1.949008, 15.432292], [5.44092, 2.543207, 13.797239], [4.416973, 6.6931, 16.835284], [5.956645, 8.173987, 15.431327], [17.254888, 8.769937, 13.798458], [3.392399, 3.133345, 16.835714], [4.931085, 4.617215, 15.432896], [16.229932, 5.211496, 13.79855], [9.036857, 11.138932, 16.834777], [3.904533, 1.059114, 15.43157], [1.848236, 1.651732, 13.796927], [18.792392, 10.250844, 16.835084], [0.309512, 0.169995, 15.430799], [11.604578, 0.763813, 13.795188]]}}, "run_times": ["r²SCAN+rVV10 relaxation of a free sheet in VASP, on 5×5 k-points (12 atoms): 2,702 s on 16 vCPUs (Intel Xeon).", "r²SCAN and HSE06 bands of a free sheet in VASP, on 6×6 k-points (12 atoms): 463 s on 60 vCPUs (Intel Xeon).", "r²SCAN bands of a free sheet with spin–orbit coupling in VASP, on 6×6 k-points (12 atoms): 241 s on 60 vCPUs (Intel Xeon).", "r²SCAN+rVV10 relaxation of a free sheet in VASP, on 9×9 k-points (3 atoms): 398 s on 16 vCPUs (AMD EPYC).", "r²SCAN and HSE06 bands of a free sheet in VASP, on 12×12 k-points (3 atoms): 125 s on 16 vCPUs (Intel Xeon).", "r²SCAN bands of a free sheet with spin–orbit coupling in VASP, on 24×24 k-points (3 atoms): 272 s on 16 vCPUs (AMD EPYC).", "r²SCAN+rVV10 search for the stack's spacing in VASP, on 2×2 k-points (87 atoms): 1,522 s on 60 vCPUs (Intel Xeon).", "r²SCAN+rVV10 relaxation of the stack in VASP, on 2×2 k-points (87 atoms): 1,493 s on 60 vCPUs (Intel Xeon).", "r²SCAN+rVV10 energy and dipole of the stack in VASP, on 2×2 k-points (87 atoms): 708 s on 60 vCPUs (Intel Xeon).", "r²SCAN+rVV10 energy and dipole of the stack's lower sheet in VASP, on 2×2 k-points (48 atoms): 598 s on 60 vCPUs (Intel Xeon).", "r²SCAN+rVV10 energy and dipole of the stack's upper sheet in VASP, on 2×2 k-points (39 atoms): 406 s on 60 vCPUs (Intel Xeon)."]}